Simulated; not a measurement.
{"formula": "In6SbO12", "space_group": "R-3", "property": "orbital make-up of the electronic states", "method": {"name": "r²SCAN, with Löwdin's projections of the states", "program": "our DFT code", "known_error": "In our tests on 61 crystals, our DFT code and VASP agreed within 0.05 eV on a centre and 1 point on a share nine times in ten, but another choice of orbitals often changes a share by 10 to 60% of itself, and typically moves a centre by 0.1 eV, or by 0.3 for an early metal's d and 0.7 for a metal's p."}, "notes": ["Our DFT code projects the states on free atoms' orbitals, made orthogonal by Löwdin's method, and our own script averages over energy, so counts and shares are approximate.", "A shell's centre is the mean energy of the middle 80% of its filled states, over all its element's atoms, and its marks are the means around their 10% and 90% points. Its count includes its share of the bonds, so a formally empty shell has one too.", "What a shell has below the lowest energy that is counted, as in the 2s bands of N, O and F, is left out, so its count can be short.", "Energies are from the Fermi level, and states are counted down to −12 eV, or −17 for In 5s and Sb 5s. A shell may have gaps between its marks, so its centre is a mean and needn't be a level. Weight in a distant band can pull a mark far out, and the centre too.", "Densities of states are of both spins, and are converged to about 5%, except beside narrow peaks and in dips. Those at the Fermi level are averaged over about 0.1 eV, so beside a steep edge they take in its tail.", "The rest of the states lies in shells that aren't named, such as most elements' outer s, or in no orbital, as between the atoms.", "These states are calculated without spin–orbit coupling, which would split In 5p and Sb 5p.", "The remaining notes are on the crystal's structure and ground state.", "r²SCAN can give a metal moments that are too large, or that the real one lacks, and can choose the wrong order."], "caution": "The crystal's structure or ground state is in some doubt; see the notes after the results.", "values": {"filled_shells": {"In 5s": {"electrons_per_atom": 0.5, "centre_eV": -4.64, "lower_mark_eV": -5.7, "upper_mark_eV": -2.9}, "In 5p": {"electrons_per_atom": 0.7, "centre_eV": -2.87, "lower_mark_eV": -4.4, "upper_mark_eV": -1.3}, "Sb 5s": {"electrons_per_atom": 0.7, "centre_eV": -7.57, "lower_mark_eV": -8.4, "upper_mark_eV": -6.0}, "Sb 5p": {"electrons_per_atom": 1.1, "centre_eV": -4.13, "lower_mark_eV": -5.4, "upper_mark_eV": -2.1}, "O 2p": {"electrons_per_atom": 4.9, "centre_eV": -2.03, "lower_mark_eV": -4.7, "upper_mark_eV": -0.3}}, "states_at_the_fermi_level_per_eV_per_atom": 0.41, "mean_states_per_eV_per_atom_in_ranges_from_the_fermi_level": {"−1.5 to 0 eV": 0.96, "−0.3 to 0 eV": 0.91, "0 to 0.3 eV": 0.18, "0 to 1.5 eV": 0.035}, "shares_at_the_fermi_level_percent": {"O 2p": 96, "the rest": 4}, "states_at_the_fermi_level_per_eV_per_atom_of_its_element": {"In 5s": 0.004, "In 5p": 0.005, "Sb 5s": 0.0, "Sb 5p": 0.002, "O 2p": 0.62}}, "structure": {"cell": {"a": 9.501, "c": 8.965}, "sites": [["In", "18f", 0.0416, 0.2552, 0.6491], ["Sb", "3a", 0, 0, 0], ["O", "18f", 0.0271, 0.2195, 0.3969], ["O", "18f", 0.0312, 0.1926, 0.885]], "relaxed_in": "r²SCAN", "starting_structure": "a calculated one from the Alexandria database"}, "ground_state": {"method": "r²SCAN", "program": "our DFT code", "energy_above_hull_meV_per_atom": 68, "magnetic_order": "ferromagnetic"}, "notes_on_the_results": {"notes": ["Within 1.5 eV of the Fermi level the density of states, per eV and atom and averaged over about 0.1 eV, is highest (1.39) at −0.35 eV. It stays above half of that from −1.03 to −0.08 eV. Within 1.5 eV of the Fermi level it is lowest (0.000) at +1.10 eV.", "The remaining notes are on the crystal's structure and ground state.", "The ground state's Fermi level lies about 0.1 eV below a gap of about 1.9 eV, with 1 hole between them for every 19 atoms. The crystal's carriers and moments are those of holes in its anions' p bands. A functional without exact exchange spreads such holes too far, and so can a hybrid on the same symmetric structure. A real crystal would probably trap them, on single anions or in bonds between two, and not be a magnetic metal."]}, "run_times": {"this_property": ["Our DFT code, r²SCAN single point with density of states (19 atoms, 6×6×6 k-mesh, 11×11×11 k-mesh for the density of states, spin-polarised): 71 s on 16 vCPUs (AMD EPYC)."]}}